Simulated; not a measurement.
{"material": "Sr₀.₅Pb₀.₅Ti₀.₇₅Ge₀.₂₅O₃/KTaO₃ on SrTiO₃(001)", "family": "junctions of perovskite oxides", "design": {"substrate": "SrTiO3", "face": "001", "first": "Sr0.5Pb0.5Ti0.75Ge0.25O3", "second": "KTaO3"}, "junction": "Sr₀.₅Pb₀.₅Ti₀.₇₅Ge₀.₂₅O₃/KTaO₃ on SrTiO₃(001)", "structure": "perovskite", "substrate": "SrTiO₃", "face": "(001)", "method": {"program": "dft", "version": "0.2.0 for most permittivities and relaxations of superlattices", "settings": "PAW at 520 eV. Each layer is relaxed in r²SCAN as a strained bulk crystal. Its band edges are those of a dielectric-dependent hybrid, which is PBE0 with its share of exact exchange set once to the inverse of the layer's electronic permittivity in r²SCAN. r²SCAN adds the shifts from a finer k-mesh and from spin–orbit coupling. The potentials at the atoms of an r²SCAN superlattice line up the two layers, whose middles are held while the interfaces relax, and the barriers are the mean of its two interfaces'."}, "check_against_measurements": {"summary": "The barrier for holes was compared with five measured junctions (Schafranek et al., 2011; Treske et al., 2015; Baniecki et al., 2017; Kim et al., 2019; Hoffmann et al., 2026), which are too few for a verdict. Two of the five are photoemission values that their authors think 0.3 and 0.4 eV too small, and two more junctions were left out since laboratories disagree. Its mean error was 0.58 eV in a value, more than the measured values' mean size of 0.34 eV, and 0.43 eV in a change between two junctions, which beats predicting no change (0.73 eV) only through one of the five. Two barriers calculated as 1.1 eV were measured as 0.16 and 0.30 eV, and one calculated as −0.54 eV as 0.15 eV. HSE06, which hadn't been chosen beforehand, did better on the same five, with 0.37 eV in a value and 0.16 eV in a change. The barrier for electrons did worse than predicting no change, with a mean error of 1.2 eV on six junctions, whose values were derived from valence offsets and gaps, or from tunnelling fits that their authors call underestimates (Kim et al., 2017 and 2019; Cho et al., 2021). Alloys and the gaps are unchecked.", "properties": {"barrier for holes": {"bar": "missed, with too few cases, an error in a change of 0.43 eV, against a bar of 0.35 and 0.73 for predicting no change, and an error in a value of 0.58 eV, against a bar of 0.17", "least_change_taken_as_resolved": "0.75 eV"}}, "failed": {"barrier for electrons": "an error in a change of 0.83 eV, against a bar of 0.13 and 0.27 for predicting no change"}}, "warnings": "An alloy is one small ordered cell, the interfaces are undoped, and the atoms don't vibrate. Whether a layer could be grown, or would relax its strain, separate or take another structure, is untested. Each bulk layer keeps a centre of inversion, so a ferroelectric is calculated unpolarised. The superlattice's free planes can polarise. In five junctions with a titanate, barring their moves in the plane changed the r²SCAN line-up by up to 0.05 eV. Relaxed in the DFT code's r²SCAN, eleven alloys' lattice constants lay from 0.1% below to 0.8% above the interpolated ones, so an alloy's strains can be out by that much. Two B cations in equal amounts are in rock-salt order, whose gap may be far from a random alloy's. The layers share an AO plane at one interface and a BO₂ plane at the other, and the barriers are the mean of the two. Those planes leave no charge even where the cations' valences differ, so any electron gas is left out.", "definitions": "The barrier for electrons is the second layer's conduction edge less the first's, and that for holes is the first's valence edge less the second's. Of the four methods, the last is the result, and the only one that the check against measurements speaks of. The substrate only sets the lattice in the plane. Strain is positive under tension, against a lattice that in an alloy is interpolated linearly between calculated ones.", "barriers_from_the_first_layer_into_the_second_eV": {"r²SCAN": {"electrons": 0.022, "holes": 0.804}, "HSE06": {"electrons": -0.101, "holes": 1.067}, "dielectric-dependent hybrid": {"electrons": 0.056, "holes": 1.211}, "that hybrid with spin–orbit coupling": {"electrons": -0.076, "holes": 1.221}}, "calculated_alignment": "between straddling and staggered, as one barrier is under 0.1 eV", "layers": [{"material": "Sr₀.₅Pb₀.₅Ti₀.₇₅Ge₀.₂₅O₃", "is_an_ordered_model_of_an_alloy": true, "strains_along_the_cell_vectors_in_the_plane_percent": [0.27, 0.27], "principal_strains_in_the_plane_percent": [0.27, 0.27], "strain_along_the_growth_percent": -0.15, "mean_bonds_A": {"Ti–O": 1.962, "Ge–O": 1.915}, "mean_B_O_B_angles_degrees": {"in the plane": 178.7, "across the plane": 179.9}, "electronic_permittivity_r2scan": 6.05, "share_of_exact_exchange": 0.165, "orbitals_of_the_edges_r2scan": {"valence": {"O 2p": 0.724, "Pb 6s": 0.273}, "conduction": {"Ti 3d": 0.999}}, "gap_eV": {"r²SCAN": 1.854, "HSE06": 2.674, "dielectric-dependent hybrid": 2.733, "that hybrid with spin–orbit coupling": 2.709}, "structure_before_relaxing_A": {"symbols": ["O", "O", "O", "O", "O", "O", "O", "O", "O", "O", "O", "O", "Ti", "Ti", "Ti", "Ge", "Sr", "Pb", "Sr", "Pb"], "cell": [[5.524, 0.0, 0.0], [0.0, 5.524, 0.0], [0.0, 0.0, 7.7783]], "positions": [[1.2429, 1.5191, -0.194455], [4.0049, 1.2429, 0.194455], [1.5191, 4.2811, -0.194455], [4.2811, 4.0049, 0.194455], [0.276203, 0.0, 1.944575], [2.485797, 2.762, 1.944575], [1.2429, 1.5191, 4.083605], [4.0049, 1.2429, 3.694695], [1.5191, 4.2811, 4.083605], [4.2811, 4.0049, 3.694695], [-0.276203, 0.0, 5.833725], [3.038203, 2.762, 5.833725], [0.0, 0.0, 0.0], [2.762, 2.762, 0.0], [0.0, 0.0, 3.88915], [2.762, 2.762, 3.88915], [2.762, 0.0, 1.944575], [0.0, 2.762, 1.944575], [2.762, 0.0, 5.833725], [0.0, 2.762, 5.833725]]}, "structure_after_relaxing_A": {"symbols": ["O", "O", "O", "O", "O", "O", "O", "O", "O", "O", "O", "O", "Ti", "Ti", "Ti", "Ge", "Sr", "Pb", "Sr", "Pb"], "cell": [[5.524, 0.0, 0.0], [0.0, 5.524, 0.0], [-2.7e-05, 6e-06, 7.779072]], "positions": [[1.399682, 1.364942, 7.778879], [4.123304, 1.363952, 0.001896], [1.400669, 4.160054, 7.777177], [4.124292, 4.159064, 0.000193], [0.001464, -0.001161, 1.954746], [2.760406, 2.763238, 1.98665], [1.417238, 1.390917, 3.889749], [4.107111, 1.391292, 3.887564], [1.416862, 4.132714, 3.891508], [4.106735, 4.13309, 3.889323], [5.522509, 0.001167, 5.824326], [2.763567, 2.760768, 5.792422], [-0.0, -0.0, 0.0], [2.762, 2.762, 0.0], [-1.3e-05, 3e-06, 3.889536], [2.761987, 2.762003, 3.889536], [2.761869, -9.7e-05, 1.95347], [-5.1e-05, 2.761867, 1.969008], [2.762104, 0.000103, 5.825602], [2.4e-05, 2.76214, 5.810064]]}}, {"material": "KTaO₃", "is_an_ordered_model_of_an_alloy": false, "strains_along_the_cell_vectors_in_the_plane_percent": [-2.11, -2.11], "principal_strains_in_the_plane_percent": [-2.11, -2.11], "strain_along_the_growth_percent": 0.8, "mean_bonds_A": {"Ta–O": 1.972}, "mean_B_O_B_angles_degrees": {"in the plane": 179.8, "across the plane": 180.0}, "electronic_permittivity_r2scan": 4.86, "share_of_exact_exchange": 0.206, "orbitals_of_the_edges_r2scan": {"valence": {"O 2p": 0.999}, "conduction": {"Ta 5d": 1.0}}, "gap_eV": {"r²SCAN": 2.68, "HSE06": 3.64, "dielectric-dependent hybrid": 3.999, "that hybrid with spin–orbit coupling": 3.854}, "structure_before_relaxing_A": {"symbols": ["O", "O", "O", "O", "O", "O", "O", "O", "O", "O", "O", "O", "Ta", "Ta", "Ta", "Ta", "K", "K", "K", "K"], "cell": [[5.524, 0.0, 0.0], [0.0, 5.524, 0.0], [0.0, 0.0, 8.082705]], "positions": [[1.2429, 1.5191, -0.202078], [4.0049, 1.2429, 0.202078], [1.5191, 4.2811, -0.202078], [4.2811, 4.0049, 0.202078], [0.276186, 0.0, 2.020676], [2.485814, 2.762, 2.020676], [1.2429, 1.5191, 4.24343], [4.0049, 1.2429, 3.839274], [1.5191, 4.2811, 4.24343], [4.2811, 4.0049, 3.839274], [-0.276186, 0.0, 6.062029], [3.038186, 2.762, 6.062029], [0.0, 0.0, 0.0], [2.762, 2.762, 0.0], [0.0, 0.0, 4.041352], [2.762, 2.762, 4.041352], [2.762, 0.0, 2.020676], [0.0, 2.762, 2.020676], [2.762, 0.0, 6.062029], [0.0, 2.762, 6.062029]]}, "structure_after_relaxing_A": {"symbols": ["O", "O", "O", "O", "O", "O", "O", "O", "O", "O", "O", "O", "Ta", "Ta", "Ta", "Ta", "K", "K", "K", "K"], "cell": [[5.524, 0.0, 0.0], [0.0, 5.524, 0.0], [0.0, 0.0, 8.043456]], "positions": [[1.378832, 1.383162, 8.042561], [4.140832, 1.378838, 0.000896], [1.383168, 4.145162, 8.042561], [4.145168, 4.140838, 0.000896], [0.00083, 0.000186, 2.010864], [2.76117, 2.762186, 2.010864], [1.378832, 1.383162, 4.022624], [4.140832, 1.378838, 4.020832], [1.383168, 4.145162, 4.022624], [4.145168, 4.140838, 4.020832], [5.52317, -0.000186, 6.032592], [2.76283, 2.761814, 6.032592], [0.0, 0.0, -0.0], [2.762, 2.762, -0.0], [0.0, 0.0, 4.021728], [2.762, 2.762, 4.021728], [2.761977, -3e-06, 2.010864], [2.3e-05, 2.761997, 2.010864], [2.762023, 3e-06, 6.032592], [-2.3e-05, 2.762003, 6.032592]]}}], "superlattice": {"thicknesses_A": {"KTaO₃": 22.1, "Sr₀.₅Pb₀.₅Ti₀.₇₅Ge₀.₂₅O₃": 25.3}, "atoms_held": [1, 3, 6, 8, 11, 14, 17, 20, 23, 26, 29, 31, 34, 36, 39, 42, 45, 48, 51, 53, 56, 59, 63, 66, 70, 73, 76, 79, 82, 85, 89, 92, 95, 98, 102, 105, 108, 111, 115, 118], "structure_before_relaxing_A": {"symbols": ["O", "O", "O", "O", "O", "O", "O", "O", "O", "O", "O", "O", "O", "O", "O", "O", "O", "O", "O", "O", "O", "O", "O", "O", "O", "O", "O", "O", "O", "O", "O", "O", "O", "Ta", "Ta", "Ta", "Ta", "Ta", "Ta", "Ta", "Ta", "Ta", "Ta", "Ta", "K", "K", "K", "K", "K", "K", "K", "K", "K", "K", "K", "O", "O", "O", "O", "O", "O", "O", "O", "O", "O", "O", "O", "O", "O", "O", "O", "O", "O", "O", "O", "O", "O", "O", "O", "O", "O", "O", "O", "O", "O", "O", "O", "O", "O", "O", "O", "O", "O", "O", "Ti", "Ti", "Ti", "Ti", "Ti", "Ti", "Ti", "Ti", "Ti", "Ti", "Ge", "Ge", "Ge", "Sr", "Sr", "Sr", "Pb", "Pb", "Pb", "Sr", "Sr", "Sr", "Sr", "Pb", "Pb", "Pb"], "cell": [[5.524, 0.0, 0.0], [0.0, 5.524, 0.0], [-8.8e-05, 2e-05, 47.401488]], "positions": [[1.378744, 1.383181, 47.400593], [1.378832, 1.383162, 8.042561], [1.378832, 1.383162, 16.086017], [4.140832, 1.378838, 8.044352], [4.140832, 1.378838, 16.087808], [1.38308, 4.145181, 47.400593], [1.383168, 4.145162, 8.042561], [1.383168, 4.145162, 16.086017], [4.145168, 4.140838, 8.044352], [4.145168, 4.140838, 16.087808], [0.00083, 0.000186, 2.010864], [0.00083, 0.000186, 10.05432], [0.00083, 0.000186, 18.097776], [2.76117, 2.762186, 2.010864], [2.76117, 2.762186, 10.05432], [2.76117, 2.762186, 18.097776], [1.378832, 1.383162, 4.022624], [1.378832, 1.383162, 12.06608], [1.378832, 1.383162, 20.109536], [4.140832, 1.378838, 4.020832], [4.140832, 1.378838, 12.064288], [4.140832, 1.378838, 20.107744], [1.383168, 4.145162, 4.022624], [1.383168, 4.145162, 12.06608], [1.383168, 4.145162, 20.109536], [4.145168, 4.140838, 4.020832], [4.145168, 4.140838, 12.064288], [4.145168, 4.140838, 20.107744], [5.52317, 5.523814, 6.032592], [5.52317, 5.523814, 14.076048], [2.76283, 2.761814, 6.032592], [2.76283, 2.761814, 14.076048], [2.76283, 2.761814, 22.119504], [0.0, 0.0, -0.0], [0.0, 5.524, 8.043456], [0.0, 5.524, 16.086912], [2.762, 2.762, 8.043456], [2.762, 2.762, 16.086912], [0.0, 5.524, 4.021728], [0.0, 5.524, 12.065184], [0.0, 5.524, 20.10864], [2.762, 2.762, 4.021728], [2.762, 2.762, 12.065184], [2.762, 2.762, 20.10864], [2.761977, 5.523997, 2.010864], [2.761977, 5.523997, 10.05432], [2.761977, 5.523997, 18.097776], [2.3e-05, 2.761997, 2.010864], [2.3e-05, 2.761997, 10.05432], [2.3e-05, 2.761997, 18.097776], [2.762023, 3e-06, 6.032592], [2.762023, 5.524003, 14.076048], [5.523977, 2.762003, 6.032592], [-2.3e-05, 2.762003, 14.076048], [-2.3e-05, 2.762003, 22.119504], [1.399702, 1.364937, 24.064079], [1.399675, 1.364943, 31.843151], [1.399648, 1.364949, 39.622223], [4.123297, 1.363953, 24.066168], [4.12327, 1.363959, 31.84524], [4.123243, 1.363965, 39.624312], [4.123304, 1.363952, 0.001896], [1.400689, 4.160049, 24.062377], [1.400662, 4.160055, 31.841449], [1.400635, 4.160061, 39.620521], [4.124285, 4.159065, 24.064465], [4.124258, 4.159071, 31.843537], [4.124231, 4.159077, 39.622609], [4.124292, 4.159064, 0.000193], [0.001457, 5.52284, 26.019018], [0.00143, 5.522846, 33.79809], [0.001403, 5.522852, 41.577162], [2.760399, 2.763239, 26.050922], [2.760372, 2.763245, 33.829994], [2.760345, 2.763251, 41.609066], [1.417231, 1.390918, 27.954021], [1.417204, 1.390924, 35.733093], [1.417177, 1.39093, 43.512165], [4.107104, 1.391293, 27.951836], [4.107077, 1.391299, 35.730908], [4.10705, 1.391305, 43.50998], [1.416855, 4.132715, 27.95578], [1.416828, 4.132721, 35.734852], [1.416801, 4.132727, 43.513924], [4.106728, 4.133091, 27.953595], [4.106701, 4.133097, 35.732667], [4.106674, 4.133103, 43.511739], [5.522529, 0.001162, 22.109526], [5.522502, 0.001168, 29.888598], [5.522475, 0.001174, 37.66767], [5.522448, 0.00118, 45.446742], [2.76356, 2.760769, 29.856694], [2.763533, 2.760775, 37.635766], [2.763506, 2.760781, 45.414838], [-7e-06, 5.524001, 24.064272], [-3.4e-05, 5.524007, 31.843344], [-6.1e-05, 5.524013, 39.622416], [2.761993, 2.762001, 24.064272], [2.761966, 2.762007, 31.843344], [2.761939, 2.762013, 39.622416], [2.762, 2.762, -0.0], [-2e-05, 5.524004, 27.953808], [-4.7e-05, 5.52401, 35.73288], [-7.4e-05, 5.524016, 43.511952], [2.76198, 2.762004, 27.953808], [2.761953, 2.76201, 35.73288], [2.761926, 2.762016, 43.511952], [2.761862, 5.523904, 26.017742], [2.761835, 5.52391, 33.796814], [2.761808, 5.523916, 41.575886], [5.523942, 2.761868, 26.03328], [5.523915, 2.761874, 33.812352], [5.523888, 2.76188, 41.591424], [2.762124, 9.8e-05, 22.110802], [2.762097, 0.000104, 29.889874], [2.76207, 0.00011, 37.668946], [2.762043, 0.000116, 45.448018], [1.7e-05, 2.762141, 29.874336], [-1e-05, 2.762147, 37.653408], [-3.7e-05, 2.762153, 45.43248]]}, "structure_after_relaxing_A": {"symbols": ["O", "O", "O", "O", "O", "O", "O", "O", "O", "O", "O", "O", "O", "O", "O", "O", "O", "O", "O", "O", "O", "O", "O", "O", "O", "O", "O", "O", "O", "O", "O", "O", "O", "Ta", "Ta", "Ta", "Ta", "Ta", "Ta", "Ta", "Ta", "Ta", "Ta", "Ta", "K", "K", "K", "K", "K", "K", "K", "K", "K", "K", "K", "O", "O", "O", "O", "O", "O", "O", "O", "O", "O", "O", "O", "O", "O", "O", "O", "O", "O", "O", "O", "O", "O", "O", "O", "O", "O", "O", "O", "O", "O", "O", "O", "O", "O", "O", "O", "O", "O", "O", "Ti", "Ti", "Ti", "Ti", "Ti", "Ti", "Ti", "Ti", "Ti", "Ti", "Ge", "Ge", "Ge", "Sr", "Sr", "Sr", "Pb", "Pb", "Pb", "Sr", "Sr", "Sr", "Sr", "Pb", "Pb", "Pb"], "cell": [[5.524, 0.0, 0.0], [0.0, 5.524, 0.0], [-8.8e-05, 2e-05, 47.401488]], "positions": [[1.399272, 1.380132, 47.363425], [1.378832, 1.383162, 8.042561], [1.380951, 1.380962, 16.085681], [4.140832, 1.378838, 8.044352], [4.144263, 1.382299, 16.08632], [1.397879, 4.144324, 47.363253], [1.383168, 4.145162, 8.042561], [1.379725, 4.142722, 16.085454], [4.145168, 4.140838, 8.044352], [4.142876, 4.143996, 16.086325], [0.000159, 0.000602, 2.027915], [0.00083, 0.000186, 10.05432], [0.000226, 0.000737, 18.092452], [2.762019, 2.762811, 2.010189], [2.76117, 2.762186, 10.05432], [2.761478, 2.763066, 18.09327], [1.381463, 1.377301, 4.025278], [1.378832, 1.383162, 12.06608], [1.384992, 1.378108, 20.122866], [4.14771, 1.382221, 4.024741], [4.140832, 1.378838, 12.064288], [4.113586, 1.35295, 20.125028], [1.376681, 4.142786, 4.025254], [1.383168, 4.145162, 12.06608], [1.410406, 4.173927, 20.126213], [4.142752, 4.147568, 4.024949], [4.145168, 4.140838, 12.064288], [4.138767, 4.148472, 20.122676], [5.52345, 5.524244, 6.038377], [5.52317, 5.523814, 14.076048], [2.762653, 2.7622, 6.035432], [2.76283, 2.761814, 14.076048], [2.762228, 2.763109, 22.079575], [0.000782, 0.000196, 0.076697], [0.0, 5.524, 8.043456], [-0.000112, 5.524361, 16.080242], [2.762, 2.762, 8.043456], [2.761944, 2.762388, 16.087602], [-2.9e-05, 5.524182, 4.057708], [0.0, 5.524, 12.065184], [-0.000292, 5.525307, 20.104812], [2.76206, 2.762197, 3.995713], [2.762, 2.762, 12.065184], [2.761745, 2.763265, 20.119363], [2.762173, 5.524301, 1.998796], [2.761977, 5.523997, 10.05432], [2.761879, 5.524845, 18.083339], [0.000362, 2.762237, 1.98907], [2.3e-05, 2.761997, 10.05432], [-0.000184, 2.762803, 18.094617], [2.761972, 0.000222, 6.033938], [2.762023, 5.524003, 14.076048], [5.524076, 2.762215, 6.033683], [-2.3e-05, 2.762003, 14.076048], [-5.3e-05, 2.763339, 22.189716], [1.412083, 1.353803, 24.085154], [1.399675, 1.364943, 31.843151], [1.39974, 1.364733, 39.619367], [4.111886, 1.354583, 24.086136], [4.12327, 1.363959, 31.84524], [4.123395, 1.363962, 39.620865], [4.125027, 1.381267, -0.037719], [1.411383, 4.173003, 24.084107], [1.400662, 4.160055, 31.841449], [1.400461, 4.160637, 39.618195], [4.110887, 4.173904, 24.084816], [4.124258, 4.159071, 31.843537], [4.124133, 4.159951, 39.619678], [4.123159, 4.146466, -0.037872], [0.000605, 5.524648, 26.022378], [0.00143, 5.522846, 33.79809], [0.000763, 5.52372, 41.568302], [2.760037, 2.764722, 26.067738], [2.760372, 2.763245, 33.829994], [2.761065, 2.763098, 41.60532], [1.416919, 1.391974, 27.961848], [1.417204, 1.390924, 35.733093], [1.413827, 1.388022, 43.497209], [4.106727, 1.392313, 27.960256], [4.107077, 1.391299, 35.730908], [4.11038, 1.38859, 43.496443], [1.416522, 4.13414, 27.963881], [1.416828, 4.132721, 35.734852], [1.413013, 4.136322, 43.497629], [4.106076, 4.134866, 27.962321], [4.106701, 4.133097, 35.732667], [4.109748, 4.137236, 43.496908], [5.523119, 0.001936, 22.071898], [5.522565, 0.002022, 29.891312], [5.522475, 0.001174, 37.66767], [5.523489, 0.000968, 45.442242], [2.762592, 2.761305, 29.862335], [2.763533, 2.760775, 37.635766], [2.760717, 2.762677, 45.396193], [0.000291, 5.525155, 24.079113], [-3.4e-05, 5.524007, 31.843344], [-7.2e-05, 5.524613, 39.613418], [2.76244, 2.763715, 24.110246], [2.761966, 2.762007, 31.843344], [2.762144, 2.762298, 39.623423], [2.763535, 2.762069, 0.059382], [-0.000403, 5.524474, 27.960754], [-4.7e-05, 5.52401, 35.73288], [-0.00012, 5.524899, 43.488529], [2.762039, 2.762987, 27.966947], [2.761953, 2.76201, 35.73288], [2.762401, 2.762764, 43.516372], [2.762229, 5.525485, 26.033156], [2.761835, 5.52391, 33.796814], [2.761932, 5.524421, 41.568471], [5.525294, 2.761986, 26.012498], [5.523915, 2.761874, 33.812352], [5.524379, 2.763292, 41.579038], [2.761942, 0.001335, 22.237211], [2.76223, 0.000769, 29.894715], [2.76207, 0.00011, 37.668946], [2.762625, 0.000523, 45.429415], [0.000848, 2.762442, 29.869874], [-1e-05, 2.762147, 37.653408], [0.003234, 2.762832, 45.388003]]}}, "run_times": ["r²SCAN relaxation of a strained layer in the DFT code, 4 runs (20 atoms): 23 to 76 s each on 16 vCPUs (AMD EPYC, Intel Xeon).", "r²SCAN bands and permittivity of a strained layer in the DFT code, 2 runs (20 atoms): 101 to 161 s each on 16 vCPUs (AMD EPYC, Intel Xeon).", "r²SCAN, HSE06, dielectric-dependent hybrid and spin–orbit levels of a strained layer in the DFT code, 2 runs (20 atoms): 190 to 254 s each on 16 vCPUs (AMD EPYC, Intel Xeon).", "r²SCAN relaxation of the superlattice (120 atoms): 256 s on 16 vCPUs (AMD EPYC)."]}